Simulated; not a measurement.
{"formula": "Sc5RhZn4", "space_group": "P4/mmm", "property": "orbital make-up of the electronic states", "method": {"name": "r²SCAN, with Löwdin's projections of the states", "program": "our DFT code", "known_error": "In our tests on 61 crystals, our DFT code and VASP agreed within 0.05 eV on a centre and 1 point on a share nine times in ten, but another choice of orbitals often changes a share by 10 to 60% of itself, and typically moves a centre by 0.1 eV, or by 0.3 for an early metal's d and 0.7 for a metal's p."}, "notes": ["Our DFT code projects the states on free atoms' orbitals, made orthogonal by Löwdin's method, and our own script averages over energy, so counts and shares are approximate.", "A shell's centre is the mean energy of the middle 80% of its filled states, over all its element's atoms, and its marks are the means around their 10% and 90% points. Its count includes its share of the bonds, so a formally empty shell has one too.", "In our tests against measurement (in arXiv:1505.05245 and arXiv:2007.11150), r²SCAN put the d states of Zn and Cd 1.6 to 3.2 eV too high.", "Energies are from the Fermi level, and states are counted down to −12 eV, or −17 for Sc 3d and Zn 3d. A shell may have gaps between its marks, so its centre is a mean and needn't be a level. Weight in a distant band can pull a mark far out, and the centre too.", "Densities of states are of both spins, and are converged to about 5%, except beside narrow peaks and in dips. Those at the Fermi level are averaged over about 0.1 eV, so beside a steep edge they take in its tail.", "The rest of the states lies in shells that aren't named, such as most elements' outer s, or in no orbital, as between the atoms. Most metals' empty p shells aren't projected on, so their neighbours' counts and shares take in part of that weight.", "The d shell of Sc is wide enough to take in part of the neighbours' states, so its weight in the filled states and at the Fermi level can be too high."], "structure": {"cell": {"a": 3.298, "c": 16.616}, "sites": [["Sc", "1a", 0, 0, 0], ["Sc", "2g", 0, 0, 0.2028], ["Sc", "2g", 0, 0, 0.4062], ["Rh", "1d", 0.5, 0.5, 0.5], ["Zn", "2h", 0.5, 0.5, 0.1013], ["Zn", "2h", 0.5, 0.5, 0.3034]], "relaxed_in": "r²SCAN", "starting_structure": "a calculated one from the Alexandria database"}, "values": {"filled_shells": {"Sc 3d": {"electrons_per_atom": 2.1, "centre_eV": -1.77, "lower_mark_eV": -4.6, "upper_mark_eV": -0.3}, "Rh 4d": {"electrons_per_atom": 8.5, "centre_eV": -2.88, "lower_mark_eV": -3.9, "upper_mark_eV": -1.8}, "Zn 3d": {"electrons_per_atom": 9.9, "centre_eV": -7.25, "lower_mark_eV": -7.4, "upper_mark_eV": -7.1}}, "states_at_the_fermi_level_per_eV_per_atom": 0.7, "mean_states_per_eV_per_atom_in_ranges_from_the_fermi_level": {"−1.5 to 0 eV": 0.62, "−0.3 to 0 eV": 0.62, "0 to 0.3 eV": 0.81, "0 to 1.5 eV": 0.81}, "shares_at_the_fermi_level_percent": {"Sc 3d": 69, "Rh 4d": 7, "Zn 3d": 1, "the rest": 22}, "states_at_the_fermi_level_per_eV_per_atom_of_its_element": {"Sc 3d": 0.97, "Rh 4d": 0.51, "Zn 3d": 0.019}}, "ground_state": {"method": "r²SCAN", "program": "our DFT code", "energy_above_hull_meV_per_atom": 7, "magnetic_order": "none"}, "notes_on_the_results": {"notes": ["Within 1.5 eV of the Fermi level the density of states, per eV and atom and averaged over about 0.1 eV, is highest (1.31) at +1.45 eV. Within 1.5 eV of the Fermi level it is lowest (0.47) at +0.80 eV."]}, "run_times": {"this_property": ["Our DFT code, r²SCAN single point with density of states (10 atoms, 363 k-points, 1,600-point k-mesh for the density of states): 19 s on 16 vCPUs (AMD EPYC)."]}}